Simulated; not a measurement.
{"formula": "CrSO4·3H2O", "space_group": "Cc", "property": "effective masses", "method": {"name": "r²SCAN+U without spin–orbit coupling or phonons, as the bare bands' conductivity masses, averaged over each edge's carriers at 300 K", "program": "The DFT code and BoltzTraP2 26.3.1"}, "notes": ["A carrier's mass is the harmonic mean over directions.", "The distance to the next band is the least at one k-point, among the states within 0.1 eV of the edge.", "The moments are held in their order, which a real crystal may have lost at 300 K. Another order, even of nearly the same energy, can halve or double a heavy mass.", "Values are capped at 50 mₑ. A heavier mass is only rough, and the interpolation's noise can make it far too light.", "These masses can depend strongly on the U, and with the same U two codes differed by a quarter in one of our tests. Real carriers in such a crystal may hop as small polarons, which are left out.", "The remaining notes are on the crystal's structure and ground state.", "In our tests on oxides, the gap in r²SCAN with a U missed measured ones by 0.5 eV on average, and was about as often too wide as too narrow.", "r²SCAN+U can choose the wrong magnetic order, or give one to a crystal that really has none."], "caution": "Some of these results are doubtful; see the notes after them.", "structure": {"cell": {"a": 5.629, "b": 13.271, "c": 7.485, "beta": 95.21}, "sites": [["Cr", "4a", 0, 0.134, 0], ["H", "4a", 0.0863, 0.1051, 0.3567], ["H", "4a", 0.0501, 0.3349, 0.5352], ["H", "4a", 0.1855, 0.3092, 0.7253], ["H", "4a", 0.2341, 0.1977, 0.2926], ["H", "4a", 0.3654, 0.0812, 0.7924], ["H", "4a", 0.3894, 0.0252, 0.9793], ["S", "4a", 0.2387, 0.3832, 0.0808], ["O", "4a", 0.021, 0.4406, 0.1118], ["O", "4a", 0.1685, 0.1321, 0.2562], ["O", "4a", 0.1829, 0.3005, 0.9518], ["O", "4a", 0.1996, 0.3091, 0.595], ["O", "4a", 0.3207, 0.0859, 0.9165], ["O", "4a", 0.3313, 0.3351, 0.2544], ["O", "4a", 0.4208, 0.4506, 0.0158]], "relaxed_in": "r²SCAN+U (U = 1 eV on Cr)", "starting_structure": "a measured one from the Crystallography Open Database"}, "values": {"electron_mass_mₑ": 15, "electron_masses_by_direction_mₑ": {"at 2° from c": 5.3, "at 2° from the normal to the bc plane": "over 50", "along b": "over 50"}, "electron_density_of_states_mass_mₑ": 15, "effective_density_of_conduction_states_at_300_K_per_cm3": 1.5e+21, "distance_to_the_next_conduction_band_of_its_spin_eV": 0.0, "hole_mass_mₑ": "over 50", "hole_masses_by_direction_mₑ": {"at 17° from the normal to the bc plane": "over 50", "at 17° from c": "over 50", "along b": "over 50"}, "hole_density_of_states_mass_mₑ": 27, "effective_density_of_valence_states_at_300_K_per_cm3": 3.6e+21, "distance_to_the_next_valence_band_of_its_spin_eV": 0.0}, "ground_state": {"method": "r²SCAN+U", "program": "dft", "energy_above_hull_meV_per_atom": 62, "magnetic_order": "antiferromagnetic"}, "notes_on_the_results": {"notes": ["Electrons: 5.34 mₑ at 2° from c, 57 at 2° from the normal to the bc plane and over 14000 along b, with a harmonic mean of 14.7. Their density-of-states mass, with all bands and valleys, is 15.2 mₑ. At the edge's own wavevector, the next band of its spin lies 0.02 eV higher. Among the states within 0.1 eV of the edge, that vertical distance falls to zero.", "Holes: 100 mₑ at 17° from the normal to the bc plane, 210 at 17° from c and 500 along b, with a harmonic mean of 180. Their density-of-states mass, with all bands and valleys, is 27.3 mₑ. At the edge's own wavevector, the next band of its spin lies 0.01 eV lower. Among the states within 0.1 eV of the edge, that vertical distance falls to zero.", "The gap of these bands, 2.50 eV, is well under HSE06's, 4.49, but HSE06 can overstate the gaps of such compounds, so either may be the nearer.", "The magnetic cell is twice as large as the crystal's primitive cell. That folds the bands, so the next band can be the same one, brought from another wavevector."], "on_the_method": {"known_error": "We have no test on magnets or on bands as narrow as its electrons' and holes', whose masses depend strongly on the functional and the U, and whose real carriers often hop as small polarons."}}, "run_times": {"this_property": ["r²SCAN+U single point with band energies, 5 runs (60 atoms, 80 k-points, spin-polarised): from 52 s (bands at 2 k-points) to 7.2 min (bands at 320 k-points) on 16 vCPUs (AMD EPYC), summing to 20 min.", "BoltzTraP2, band interpolation and Boltzmann transport (60 atoms, 8 bands, 125 irreducible k-points): 3 s on 4 vCPUs (Intel Xeon).", "Together these used 5.3 vCPU-hours."]}}